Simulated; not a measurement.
{"formula": "UO2Cl2", "space_group": "Pnma", "property": "point defect", "of": {"defect": "interstitial Cl"}, "method": {"name": "HSE06 supercell at one k-point, with the atoms held where r²SCAN left them after a search in PBEsol, and corrected for its size", "program": "VASP 6.6.1, with our DFT code for the band gap and the permittivities, and pydefect 0.10.1 for the correction"}, "notes": ["Charges from +3 to −1 were calculated, in a supercell of 60 atoms whose images lie 10.3 Å apart. There, at one mean-value k-point, away from Γ, VASP relaxed 22 defect structures with PBEsol, and then, with r²SCAN, the best at each charge that the defect held. A relaxation stops, often at its first step in the second functional, once it is predicted to gain under 4 meV more in the first or 8 meV in the second, and that gain is counted. One that runs out of steps may have up to 50 meV left. The size correction (after Kumagai and Oba) uses a static permittivity of 5.3 to 14.3 by axis.", "Each charge's spin was chosen at a k-point that splits degenerate levels, and in PBEsol unless another came close there, so a higher one may be the true one. Only its likeliest places were calculated, so a lower one may have been missed. Only the nearest neighbours are listed, so longer bonds may be left out.", "The remaining notes are on the crystal's structure and ground state.", "Where empty 5f levels set the gap, that in r²SCAN can be far narrower than a hybrid functional's, and we haven't tested it against measurement.", "With spin–orbit coupling a gap in r²SCAN is usually too narrow, so it needn't be nearer the real one than the gap without."], "caution": "Some of these results are doubtful; see the notes after them.", "values": {"host_band_gap_eV": 3.43, "stable_charges": [3, 1, 0, -1], "further_charges_may_be_stable": true, "transition_levels": [{"charges": "+3/+1", "above_valence_band_eV": 0.2, "below_conduction_band_eV": 3.23}, {"charges": "+1/0", "above_valence_band_eV": 2.06, "below_conduction_band_eV": 1.38}, {"charges": "0/-1", "above_valence_band_eV": 2.11, "below_conduction_band_eV": 1.32}]}, "structure": {"cell": {"a": 5.792, "b": 8.471, "c": 8.79}, "sites": [["U", "4c", 0.0665, 0.25, 0.0699], ["O", "4c", 0.2999, 0.25, 0.9449], ["O", "4c", 0.3334, 0.25, 0.2908], ["Cl", "8d", 0.1824, 0.558, 0.1256]], "relaxed_in": "r²SCAN", "starting_structure": "a measured one from the Crystallography Open Database"}, "ground_state": {"method": "r²SCAN", "program": "our DFT code", "energy_above_hull_meV_per_atom": 0, "magnetic_order": "none"}, "notes_on_the_results": {"notes": ["VASP then ran HSE06 on five of the defect's structures and on the perfect cell, with the atoms held. Those are the states that were stable in r²SCAN or might become so, and the hybrid hasn't tested any other charge. The valence-band top is the perfect cell's highest level, moved by r²SCAN's step from its k-point to the true top, and the gap of 3.4 eV is HSE06's by our DFT code. These values leave out spin–orbit coupling, which narrows the ground state's gap by 0.34 eV.", "As the Fermi level rises through the gap, the defect's charge goes from +3 to +1, then 0, then −1. (+3/+1) lies 0.20 eV above the valence-band top and 3.23 eV below the conduction-band bottom. It takes more than one electron at once (negative U), and there the charge +2 lies 0.63 eV higher. (+1/0) lies 2.06 eV above the valence-band top and 1.38 eV below the conduction-band bottom. (0/−1) lies 2.11 eV above the valence-band top and 1.32 eV below the conduction-band bottom.", "Counting from the valence-band top, the study from r²SCAN's energies, in the same gap, has (+3/+1) at 0.05 eV; (+1/−1) at 1.91 eV.", "At a charge of −1, it has 4 O at 2.65 to 3.10 Å, 2 U at 2.71 to 2.86 Å and 5 Cl at 2.99 to 3.51 Å, and one O atom has moved 0.9 Å away from it. At a charge of 0, with one unpaired electron and 89% of the atoms' spin on two Cl, it has 1 Cl at 2.49 Å, 1 U at 2.80 Å and 3 O at 2.82 to 3.02 Å, and one Cl atom has moved 0.9 Å away from it. At a charge of +1, it has 2 Cl at 2.16 to 2.37 Å, and one Cl atom has moved 0.9 Å away from it. At a charge of +3, it has 1 Cl at 2.01 Å, and one Cl atom has moved 1.7 Å off its site.", "At a charge of +3, HSE06 leaves a force of 0.8 eV/Å, net of any in the perfect cell, on an atom, so that state might gain up to some tenths of an eV by relaxing.", "Much of the conduction-band bottom lies on U, whose 5f levels r²SCAN misplaces, so the defect's levels are less sure than usual. That near the valence-band top, and at so high a charge, (+3/+1) may not lie in the gap at all, given the error of the correction for the cell's size. The search stops at a charge of +3, though the defect has more electrons to lose. So a level may be missing where the Fermi level is low.", "The charge 0 is stable by only 0.02 eV, which is within this method's error, so it may not be stable at all. In the study in r²SCAN, the last hole at a charge of +3 is bound hardly more deeply, if at all, than one that traps itself in the perfect crystal, which gains 0.79 eV with its self-interaction avoided. So it may belong or pass to the host, and that charge may not be stable. HSE06 often makes so wide a gap too narrow, by a few tenths of an eV or, in the widest, by over 2 eV, so levels may lie further from one edge or both than is given, and one just inside the true gap may be missed."], "on_the_method": {"known_error": "This sort of defect wasn't checked systematically, but donors' levels deeper than 0.1 eV were 0.3 eV from measured ones on average, and anion vacancies' 0.5 eV."}}, "run_times": {"this_property": ["Our DFT code, r²SCAN single point (20 atoms, 24 k-points): 41 s on 4 vCPUs (AMD EPYC).", "Our DFT code, HSE06 single point with band energies (20 atoms, 36 k-points, bands at 3 k-points): 5.5 min on 16 vCPUs (Intel Xeon).", "Our DFT code, r²SCAN single point with band energies (20 atoms, 54 k-points, bands at 4 k-points): 10 s on 4 vCPUs (AMD EPYC).", "Our DFT code, r²SCAN DFPT Γ-point phonons, permittivity and Born charges with their ground state (20 atoms, 54 k-points, 96-point k-mesh for the field's response in a reduced basis): 18 min on 16 vCPUs (Intel Xeon).", "pydefect, finite-size charge corrections, 28 runs: 2 to 3 s each on 4 vCPUs, summing to 57 s.", "Its runs, timed or not, include those on the perfect crystal, and the semilocal search for the defect's structures."]}}